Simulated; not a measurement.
{"formula": "Sm3(BO3)S3", "space_group": "P-1", "property": "electric field gradients and quadrupole couplings", "method": {"name": "r²SCAN", "program": "our DFT code", "known_error": "In our tests on 74 crystals, 83 quadrupole couplings of various elements lay typically 10% from the measured ones, and within 25% four times in five, though small ones can be far off."}, "notes": ["The gradients are for atoms at rest. Vzz is the tensor's principal value of largest size. A coupling is the size of eQVzz/h, for the isotope's tabulated quadrupole moment Q (Stone, IAEA, INDC(NDS)-0833, 2021). A site's number counts its element's sites in the structure's order.", "Any hyperfine field from the 4f moments of Sm is left out.", "The remaining notes are on the crystal's structure and ground state.", "Sm is calculated as trivalent, with its 4f electrons held in the core, so their moment and levels are left out. Its PAW file is pslibrary's, regenerated with an added f projector that was set by agreement with VASP.", "Sm's empty 4f level may really lie below the conduction band, and narrow the gap.", "The gap in r²SCAN is typically 20 to 30% too narrow, by our tests."], "caution": "Some of these results are doubtful; see the notes after them.", "values": {"sites": {"Sm1": {"Vzz_1e21_V_per_m2": null}, "Sm2": {"Vzz_1e21_V_per_m2": null}, "Sm3": {"Vzz_1e21_V_per_m2": null}, "B": {"Vzz_1e21_V_per_m2": 2.72, "asymmetry": 0.04, "Vzz_axis": "at 87° to its shortest bond (to O)", "isotope": "11B", "quadrupole_coupling_size_MHz": 2.67, "highest_NQR_line_MHz": 1.33}, "O1": {"Vzz_1e21_V_per_m2": -5.02, "asymmetry": 0.79, "isotope": "17O", "quadrupole_coupling_size_MHz": 3.11, "highest_NQR_line_MHz": 0.851}, "O2": {"Vzz_1e21_V_per_m2": -4.4, "asymmetry": 0.95, "isotope": "17O", "quadrupole_coupling_size_MHz": 2.73, "highest_NQR_line_MHz": 0.726}, "O3": {"Vzz_1e21_V_per_m2": 4.27, "asymmetry": 0.62, "isotope": "17O", "quadrupole_coupling_size_MHz": 2.64, "highest_NQR_line_MHz": 0.746}, "S1": {"Vzz_1e21_V_per_m2": -1.95, "asymmetry": 0.58, "isotope": "33S", "quadrupole_coupling_size_MHz": 3.28, "highest_NQR_line_MHz": 1.73}, "S2": {"Vzz_1e21_V_per_m2": 1.49, "asymmetry": 0.79, "isotope": "33S", "quadrupole_coupling_size_MHz": 2.5, "highest_NQR_line_MHz": 1.37}, "S3": {"Vzz_1e21_V_per_m2": -3.14, "asymmetry": 0.41, "isotope": "33S", "quadrupole_coupling_size_MHz": 5.27, "highest_NQR_line_MHz": 2.71}}}, "structure": {"cell": {"a": 4.03, "b": 7.663, "c": 11.272, "alpha": 91.27, "beta": 91.21, "gamma": 90.53}, "sites": [["Sm", "2i", 0.2258, 0.2408, 0.0051], ["Sm", "2i", 0.2302, 0.6302, 0.677], ["Sm", "2i", 0.2636, 0.1397, 0.6481], ["B", "2i", 0.3912, 0.5587, 0.1483], ["O", "2i", 0.2657, 0.6261, 0.0451], ["O", "2i", 0.2787, 0.4017, 0.1892], ["O", "2i", 0.324, 0.365, 0.8027], ["S", "2i", 0.2372, 0.6261, 0.4172], ["S", "2i", 0.2524, 0.9402, 0.8606], ["S", "2i", 0.2535, 0.1159, 0.3949]], "relaxed_in": "r²SCAN", "starting_structure": "a calculated one from the Materials Project"}, "ground_state": {"method": "r²SCAN", "program": "our DFT code", "energy_above_hull_meV_per_atom": 0, "magnetic_order_without_4f_moments": "none"}, "notes_on_the_results": {"notes": ["In 10²¹ V/m², Vzz comes out as +8.5 (asymmetry 0.88) at Sm1, +9.45 (asymmetry 0.82) at Sm2 and −6.4 (asymmetry 0.86) at Sm3. That isn't given as a value, since the 4f electrons are frozen as a round shell, which leaves out their own gradient.", "By Löwdin's projections, B's p orbital along the axis of Vzz holds 0.54 electrons, and the two across it 0.65 each on average. These counts move charge from anions to cations, so they compare only between sites with like neighbours, and to about 0.03 electron. In our tests an imbalance of under 0.2 electron followed the gradient poorly.", "Where the asymmetry is near 1, Vzz's sign and axis say little."]}, "run_times": {"this_property": ["Our DFT code, r²SCAN single point with electric field gradients (20 atoms, 120 k-points): 14 s on 16 vCPUs (AMD EPYC).", "Our DFT code, r²SCAN single point (20 atoms, 120 k-points): 22 s on 16 vCPUs (AMD EPYC).", "Together these used 9.6 vCPU-minutes."]}}